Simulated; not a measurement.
{"formula": "Rb2Li2SrF7", "space_group": "C2/m", "property": "refractive index and optical absorption", "method": {"name": "r²SCAN by independent particles, moved to HSE06's gap, without excitons, local fields, phonons or spin–orbit coupling", "program": "dft", "known_error": "We have no test on magnets, and in our tests on 54 other crystals with direct gaps over 1.2 eV, it missed the refractive index measured below the gap by 3% on average."}, "notes": ["The onsets share the error of HSE06's gap. We have no test on such magnets, and in our tests on 44 magnetic insulators of 3d metals HSE06 missed the measured gap by 0.7 eV on average.", "Coordinates of k are in the reciprocal axes of the conventional cell.", "The remaining notes are on the crystal's structure and ground state.", "Where the moments lie on non-metals, the gap in r²SCAN can be far narrower than a hybrid functional's.", "r²SCAN can choose the wrong magnetic order, or give one to a crystal that really has none."], "caution": "Some of these results are doubtful; see the notes after them.", "structure": {"cell": {"a": 21.383, "b": 4.1, "c": 3.887, "beta": 97.53}, "sites": [["Rb", "4i", 0.1819, 0, 0.1952], ["Li", "4i", 0.4035, 0, 0.3841], ["Sr", "2a", 0, 0, 0], ["F", "2d", 0, 0.5, 0.5], ["F", "4i", 0.0808, 0, 0.6027], ["F", "4i", 0.3155, 0, 0.296], ["F", "4i", 0.4265, 0, 0.8851]], "relaxed_in": "r²SCAN", "starting_structure": "a calculated one from the Alexandria database"}, "values": {"refractive_index_at_long_wavelengths": 2.19, "electronic_permittivity": 5.41, "refractive_index_at_589_nm": 0.98, "refractive_index_at_589_nm_by_polarisation": {"at 40° from c": 0.33, "along b": 1.26, "at 48° from a": 1.35}, "birefringence_at_long_wavelengths": 1.712, "birefringence_at_589_nm": 1.026, "abbe_number": null, "onset_of_direct_absorption_at_1_per_μm_eV": 0.99, "onset_above_band_gap_eV": 0.06, "onset_of_direct_absorption_at_10_per_μm_eV": 1.02, "direct_absorption_at_589_nm_per_μm": 13, "efficiency_of_an_ideal_solar_cell_0.5_μm_thick_by_direct_absorption_percent": 28.1}, "ground_state": {"method": "r²SCAN", "program": "dft", "energy_above_hull_meV_per_atom": 42, "magnetic_order": "ferromagnetic", "kind_of_order_is_decided_in_this_method": false}, "notes_on_the_results": {"notes": ["Every transition is moved up by 0.74 eV, which makes the least direct gap 0.99 eV, as in HSE06. The band gap in HSE06 is 0.93 eV, and without phonons nothing is absorbed between the two.", "The transition across r²SCAN's least direct gap, at the zone-boundary point k = (1, 0, 0), is forbidden or nearly so: its Kane energy 2|p|²/m is under 0.01 eV. No transition at that point up to 3.0 eV higher has a mean Kane energy of 1 eV. But absorption is strong just above that gap, so the transition across the least direct gap doesn't describe the edge.", "The polarisations' onsets lie close together: their spread, from where one reaches 1 per μm to where all do, is 0.02 eV.", "Up to 8 eV, the mean ε₂, smoothed by 0.1 eV, has peaks of 10 at 1.1 eV and 1.8 at 2.5 eV.", "Light of 589 nm lies above the direct gap, so the index there is the real part of a complex one, which we haven't tested and which can change fast with the wavelength. The mean index rises by 0.1780 from 656 to 486 nm, for an Abbe number of -0.1, which doesn't count, since the crystal absorbs at or near those wavelengths.", "The mean indices, the absorption, its onsets and the efficiency are from n and k averaged over the three principal polarisations, whose permittivities are the eigenvalues of the complex tensor. The electronic permittivity is the mean of those eigenvalues in the static limit, and so needn't be the mean index squared. At 589 nm the three polarisations have indices of 0.33, 1.26 and 1.35, and coefficients 4πk/λ of 38, 0.78 and 0.48 per μm. Where the polarisations differ much, a real film or powder can be far from their mean, depending on its grains' size and orientation. For the first polarisation, ε₁ is negative, and a flat face would reflect 74% of the light, so the coefficient says how fast light dies away inside the crystal, and not how much of a beam is absorbed. Strong transitions at lower photon energies push at least one polarisation's ε₁ near or below zero there. Local fields and those transitions' lifetimes would move and weaken that resonance, so the values at this wavelength are only rough.", "Sunlight (AM1.5G) offers 51.8 mA/cm² above the band gap of 0.93 eV, of which a film 500 nm thick on a mirror, with no reflection at its front, absorbs 47.7 by direct transitions. With only the radiative loss of a perfect absorber with that gap, a film's efficiency would be 28.1%. That is as uncertain as the absorption near the edge.", "At photon energies where a polarisation has a negative ε₁ and an ε₂ under 0.05, it reflects light and hardly absorbs it, so its k counts as zero in the absorption, the onsets and the efficiency.", "The shift exceeds the gap that it corrects, so the strength of the absorption near the edge is uncertain. Where that absorption is strong, the index is uncertain too, even at long wavelengths. In a magnet one shift for all transitions is crude, and those within an ion's own shell, which colour many such crystals, are missing.", "The remaining notes are on the crystal's structure and ground state.", "The crystal's relaxation began in space group I4/mmm with 12 atoms in the primitive cell, and didn't keep that symmetry.", "The magnetic order is undecided, since the lowest states are too close to rank with confidence."]}, "run_times": {"this_property": ["HSE06 single point with band energies, 2 runs (12 atoms, 42 k-points, spin-polarised): 26 s (bands at 8 k-points) and 39 s (bands at 5 k-points) on 16 vCPUs (Intel Xeon).", "r²SCAN single point with independent-particle optics (12 atoms, 240 k-points, 60-point k-mesh for the optics, 84 bands, k·p interpolation between the k-points, spin-polarised): 30 s on 16 vCPUs (AMD EPYC).", "r²SCAN single point with independent-particle optics (12 atoms, 240 k-points, 1 k-point for the optics, 20 empty bands, spin-polarised): 26 s on 16 vCPUs (Intel Xeon).", "Together these used 32 vCPU-minutes."]}}